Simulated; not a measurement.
{"formula": "CsAu", "space_group": "Pm-3m", "property": "relaxed structure and ground state", "method": {"name": "r²SCAN0", "program": "dft", "in_general": "The crystal is relaxed with density functional theory in a plane-wave PAW code, using r²SCAN0, a hybrid of r²SCAN with a quarter of exact exchange, with spin. DFT starts from a learned potential's guess (PET-MAD or PET-OMat) where that lies near the starting structure, and from the starting structure too where the guess goes far. A few collinear magnetic orders are tried wherever a moment survives, and the relaxation keeps the starting symmetry unless such an order lowers it. All this is at 0 K, for perfectly ordered crystals, without zero-point energy, spin–orbit coupling, a Hubbard U or long-range dispersion forces. Here r²SCAN relaxes each crystal first and searches its magnetic orders. r²SCAN0 then relaxes it again on a coarser k-mesh, and its energy is corrected to the usual mesh by the change that r²SCAN shows between the two. In HSE06, where we tested it, that leaves an error of about 2 meV per atom in an insulator, and up to 20 in a metal. Where both functionals give a crystal no moments and a gap of over 0.15 eV, and r²SCAN shows that the coarser mesh displaces its structure, that is corrected in the same way."}, "structure": {"cell": {"a": 4.307}, "sites": [["Cs", "1a", 0, 0, 0], ["Au", "1b", 0.5, 0.5, 0.5]], "relaxed_in": "r²SCAN0", "starting_structure": "a measured one from the Crystallography Open Database", "before_relaxation": {"space_group": "Pm-3m", "cell": {"a": 4.258}, "sites": [["Cs", "1a", 0, 0, 0], ["Au", "1b", 0.5, 0.5, 0.5]]}}, "values": {"volume_Å3_per_atom": 39.94, "density_g_per_cm3": 6.86, "formation_energy_eV_per_atom": -0.351, "band_gap_eV": 2.06, "least_direct_gap_eV": 2.73, "magnetic_order": "none"}, "measured": ["Measured at 293 K: a = 4.258 Å (Zachwieja, Zeitschrift für anorganische und allgemeine Chemie 619, 1095, 1993; COD 1517937). The relaxed volume is 3.5% larger."], "notes_on_the_results": {"notes": ["Relaxed CsAu: space group Pm-3m, 2 atoms in the primitive cell, 39.94 Å³ per atom, 6.86 g/cm³", "Neighbours: Cs has 8 Au at 3.73 Å and 6 Cs at 4.31 Å. Au has 8 Cs at 3.73 Å [cube].", "Formation energy: −0.351 eV per atom, from bcc Cs (space group Im-3m) and fcc Au (space group Fm-3m).", "Magnetism: no moments.", "r²SCAN had relaxed the crystal to 39.05 Å³ per atom.", "Band gap (r²SCAN0): 2.06 eV, indirect, from R to X. The least direct gap is 2.73 eV, at R. On this structure r²SCAN's gap is 1.35 eV, and its least direct gap is 1.94 eV."]}, "run_times": {"this_calculation": ["r²SCAN single point, 3 runs (2 atoms): from 1 s (500 k-points) to 2 s (108 k-points, spin-polarised) on 4 vCPUs (AMD EPYC), summing to 4 s.", "r²SCAN relaxation, 2 runs (2 atoms, 4 steps): 8 s (108 k-points) and 9 s (500 k-points) on 4 vCPUs (Intel Xeon).", "r²SCAN0 relaxation (2 atoms, 54 k-points, 4 steps): 46 s on 16 vCPUs (AMD EPYC).", "r²SCAN single point with band energies, 3 runs (2 atoms, 108 k-points): from 1 s (bands at 12 k-points) to 4 s (bands at 50 k-points) on 4 vCPUs, summing to 6 s.", "r²SCAN0 single point (2 atoms, 256 k-points): 5 s on 16 vCPUs (AMD EPYC).", "Together these used 15 vCPU-minutes."]}}